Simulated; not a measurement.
{"formula": "SrSc2O4", "space_group": "Fd-3m", "property": "infrared spectrum", "method": {"name": "r²SCAN, from the harmonic vibrations at Γ and the Born charges", "program": "dft", "known_error": "In our tests of r²SCAN on 200 measured infrared and Raman lines of 41 crystals, half of the frequencies were within 1.6% and nine in ten within 7%, soft ones worst, but no intensity was compared with a measurement."}, "notes": ["By symmetry, the optical modes are A1g + Eg + 3T2g, seen in Raman spectra alone; 4T1u, seen in infrared spectra alone; and 2A2u + 2Eu + T1g + 2T2u, seen in neither.", "Only a few kinds of bond are examined in naming a mode's motion, so it may also stretch others.", "The lines are at their harmonic, transverse frequencies. Stability away from Γ wasn't calculated. Intensities are areas, averaged over directions and for a mole of the formula as it's written. A relative one has the largest as 100, and is null where symmetry forbids the line. Only the main shares of the kinetic energy are given.", "The remaining notes are on the crystal's structure and ground state.", "The gap in r²SCAN is typically 20 to 30% too narrow, by our tests."], "caution": "The crystal's structure or ground state is in some doubt; see the notes after the results.", "structure": {"origin_choice": 2, "cell": {"a": 9.255}, "sites": [["Sr", "8a", 0.125, 0.125, 0.125], ["Sc", "16d", 0.5, 0.5, 0.5], ["O", "32e", 0.2701, 0.2701, 0.2701]], "relaxed_in": "r²SCAN", "starting_structure": "a calculated one from the Materials Project"}, "values": {"infrared_active_lines": 4, "strongest_line_cm-1": 240, "its_intensity_km_per_mol": 4805, "total_intensity_km_per_mol": 6515, "highest_polar_longitudinal_frequency_cm-1": 646, "lines": [{"frequency_cm-1": 151, "symmetry": "T2g", "relative_intensity": null, "raman_active": true, "kinetic_energy": "Sr 93%"}, {"frequency_cm-1": 156, "symmetry": "T1u", "relative_intensity": 0, "raman_active": false, "kinetic_energy": "Sr 51%, Sc 34%"}, {"frequency_cm-1": 169, "symmetry": "T2u", "relative_intensity": null, "raman_active": false, "kinetic_energy": "Sc 86%"}, {"frequency_cm-1": 235, "symmetry": "Eu", "relative_intensity": null, "raman_active": false, "kinetic_energy": "Sc 96%"}, {"frequency_cm-1": 240, "symmetry": "T1u", "relative_intensity": 100, "raman_active": false, "kinetic_energy": "O 52%, Sc 46%", "motion": "stretches Sc–O"}, {"frequency_cm-1": 262, "symmetry": "T2u", "relative_intensity": null, "raman_active": false, "kinetic_energy": "O 86%", "motion": "stretches Sc–O"}, {"frequency_cm-1": 294, "symmetry": "T1g", "relative_intensity": null, "raman_active": false, "kinetic_energy": "O 100%", "motion": "stretches Sc–O"}, {"frequency_cm-1": 355, "symmetry": "Eg", "relative_intensity": null, "raman_active": true, "kinetic_energy": "O 100%", "motion": "stretches Sc–O"}, {"frequency_cm-1": 387, "symmetry": "T1u", "relative_intensity": 6, "raman_active": false, "kinetic_energy": "Sc 66%, O 26%"}, {"frequency_cm-1": 425, "symmetry": "Eu", "relative_intensity": null, "raman_active": false, "kinetic_energy": "O 96%"}, {"frequency_cm-1": 449, "symmetry": "T2g", "relative_intensity": null, "raman_active": true, "kinetic_energy": "O 94%"}, {"frequency_cm-1": 451, "symmetry": "A2u", "relative_intensity": null, "raman_active": false, "kinetic_energy": "Sc 100%", "motion": "stretches Sc–O"}, {"frequency_cm-1": 493, "symmetry": "T1u", "relative_intensity": 29, "raman_active": false, "kinetic_energy": "O 81%, Sc 17%", "motion": "stretches Sc–O"}, {"frequency_cm-1": 547, "symmetry": "T2g", "relative_intensity": null, "raman_active": true, "kinetic_energy": "O 99%"}, {"frequency_cm-1": 589, "symmetry": "A2u", "relative_intensity": null, "raman_active": false, "kinetic_energy": "O 100%"}, {"frequency_cm-1": 639, "symmetry": "A1g", "relative_intensity": null, "raman_active": true, "kinetic_energy": "O 100%"}]}, "ground_state": {"method": "r²SCAN", "program": "dft", "energy_above_hull_meV_per_atom": 63, "magnetic_order": "none"}, "notes_on_the_results": {"notes": ["The Born charges, as means over directions and each element's atoms, are 2.53 for Sr, 3.64 for Sc and −2.45 for O. A line's dipole needn't follow from the mean Born charges, since their principal values run from 2.85 to 5.23 for Sc. A flat surface's strongest phonon polariton, at which the permittivity is −1, lies at 604 cm⁻¹, and most of its motion is that of lines of higher frequency than the one at 240 cm⁻¹.", "The remaining notes are on the crystal's structure and ground state.", "The crystal lies 63 meV per atom above another structure of this formula, one from the Materials Project in space group Pnma."]}, "run_times": {"this_property": ["r²SCAN DFPT Γ-point phonons, permittivity and Born charges with their ground state (14 atoms, 4×4×4 k-mesh, further k-points of its own for the field's response): 22 s on 16 vCPUs (Intel Xeon)."]}}